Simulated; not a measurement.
{"formula": "LaRuO4F", "space_group": "C2/m", "property": "orbital make-up of the electronic states", "method": {"name": "r²SCAN, with Löwdin's projections of the states", "program": "our DFT code", "known_error": "In our tests on 61 crystals, our DFT code and VASP agreed within 0.05 eV on a centre and 1 point on a share nine times in ten, but another choice of orbitals often changes a share by 10 to 60% of itself, and typically moves a centre by 0.1 eV, or by 0.3 for an early metal's d and 0.7 for a metal's p."}, "notes": ["Our DFT code projects the states on free atoms' orbitals, made orthogonal by Löwdin's method, and our own script averages over energy, so counts and shares are approximate.", "A shell's centre is the mean energy of the middle 80% of its filled states, over all its element's atoms, and its marks are the means around their 10% and 90% points. Its count includes its share of the bonds, so a formally empty shell has one too.", "What a shell has below the lowest energy that is counted, as in the 2s bands of N, O and F, is left out, so its count can be short.", "Energies are from the valence-band top, and states are counted down to −12 eV. A shell may have gaps between its marks, so its centre is a mean and needn't be a level. Weight in a distant band can pull a mark far out, and the centre too.", "The shares of the highest filled and the lowest empty state are means over any states that are degenerate with them. Those within 0.3 eV can differ, since a flatter band nearby can outweigh that state.", "The rest of the states lies in shells that aren't named, such as most elements' outer s, or in no orbital, as between the atoms. Most metals' empty p shells aren't projected on, so their neighbours' counts and shares take in part of that weight.", "The d shell of La is wide enough to take in part of the neighbours' states, so its weight in the filled states can be too high.", "The f shell of La is empty in the free atom, so its count is mixed in from other states, and its weight in the filled states depends much on the projection.", "The remaining notes are on the crystal's structure and ground state.", "r²SCAN can choose the wrong magnetic order, or give one to a crystal that really has none."], "caution": "The crystal's structure or ground state is in some doubt; see the notes after the results.", "structure": {"cell": {"a": 9.836, "b": 7.543, "c": 7.105, "beta": 105.62}, "sites": [["La", "4i", 0.2045, 0, 0.1067], ["Ru", "4i", 0.3518, 0, 0.7142], ["O", "4i", 0.2509, 0, 0.4736], ["O", "4i", 0.4676, 0, 0.2591], ["O", "8j", 0.1962, 0.3257, 0.1425], ["F", "4i", 0.0163, 0, 0.8249]], "relaxed_in": "r²SCAN", "starting_structure": "a calculated one from the Alexandria database"}, "values": {"filled_shells": {"La 5d": {"electrons_per_atom": 1.0, "centre_eV": -4.52, "lower_mark_eV": -6.6, "upper_mark_eV": -2.3}, "La 4f": {"electrons_per_atom": 0.2, "centre_eV": -3.54, "lower_mark_eV": -5.5, "upper_mark_eV": -1.6}, "Ru 4d": {"electrons_per_atom": 5.4, "centre_eV": -5.75, "lower_mark_eV": -6.9, "upper_mark_eV": -1.0}, "O 2p": {"electrons_per_atom": 4.7, "centre_eV": -3.86, "lower_mark_eV": -6.5, "upper_mark_eV": -1.9}, "F 2p": {"electrons_per_atom": 5.5, "centre_eV": -3.77, "lower_mark_eV": -4.5, "upper_mark_eV": -3.1}}, "shares_within_0.3_eV_of_the_valence_band_top_percent": {"O 2p": 57, "Ru 4d": 37, "La 5d": 3, "La 4f": 1, "the rest": 2}, "shares_within_0.3_eV_of_the_conduction_band_bottom_percent": {"Ru 4d": 50, "O 2p": 41, "La 5d": 4, "La 4f": 1, "the rest": 3}, "shares_of_the_highest_filled_state_percent": {"O 2p": 59, "Ru 4d": 37, "La 5d": 2, "the rest": 2}, "shares_of_the_lowest_empty_state_percent": {"Ru 4d": 52, "O 2p": 38, "La 5d": 4, "La 4f": 2, "F 2p": 1, "the rest": 4}}, "ground_state": {"method": "r²SCAN", "program": "our DFT code", "energy_above_hull_meV_per_atom": 94, "magnetic_order": "antiferromagnetic"}, "notes_on_the_results": {"notes": ["The remaining notes are on the crystal's structure and ground state.", "Without a U, the gap in r²SCAN of a compound with moments on an open d shell can be several times too narrow.", "The ground state leaves out spin–orbit coupling, which is strong on Ru, and can change or remove the moments, and with them the order and any gap."]}, "run_times": {"this_property": ["Our DFT code, r²SCAN single point with density of states (28 atoms, 48 k-points, 384-point k-mesh for the density of states, spin-polarised): 95 s on 16 vCPUs (AMD EPYC)."]}}